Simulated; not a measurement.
{"material": "amorphous Sb₂₂Ge₈S₇₀", "nominal_atomic_percent": {"Ge": 8.0, "S": 70.0, "Sb": 22.0}, "how_its_cells_were_made": "A learned potential (a NEP) cooled 6 melts of about 100 atoms (starting temperature 1200 K) at 0.7 K/ps, under 0.3 GPa, and another, PET-MAD, annealed them. VASP, in r²SCAN+rVV10 without spin, then relaxed each glass's atoms and volume at 0 K. The melts were cooled under a load, which was chosen to bring six trial glasses near their measured densities. So fast a quench leaves more disorder than a real glass has, and the composition may really crystallise or unmix.", "cell": "Number 4 of 6. One cell's values scatter about the glass's.", "atoms_in_the_cell": {"Ge": 8, "S": 70, "Sb": 22}, "structure": {"method": "A learned potential's quench, last relaxed in r²SCAN+rVV10 by our DFT code.", "cubic_cell_side_angstrom": 13.959, "positions_angstrom": {"Ge": [[9.23, 8.41, 1.44], [9.42, 4.98, 1.04], [6.12, 10.23, 11.34], [0.68, 7.03, 0.1], [3.66, 0.89, 0.58], [5.08, 9.66, 5.0], [10.22, 7.9, 8.24], [6.5, 6.81, 0.21]], "S": [[12.83, 2.11, 11.88], [11.83, 8.75, 9.54], [10.3, 12.05, 8.65], [11.37, 4.52, 0.11], [9.59, 6.55, 2.61], [4.7, 11.23, 6.5], [1.43, 1.37, 6.96], [12.78, 0.09, 0.91], [13.29, 11.45, 3.61], [0.57, 5.04, 13.17], [11.96, 0.3, 6.67], [10.5, 7.78, 6.02], [7.23, 11.93, 10.45], [0.42, 6.27, 5.62], [7.11, 13.51, 4.76], [7.08, 8.8, 1.27], [0.32, 4.17, 5.49], [10.43, 8.64, 13.52], [8.22, 5.72, 13.28], [10.48, 9.74, 2.81], [7.51, 12.61, 2.99], [5.61, 5.78, 1.95], [8.55, 3.21, 2.15], [4.06, 5.88, 9.0], [2.97, 12.68, 11.29], [8.77, 13.52, 13.61], [9.83, 5.91, 9.12], [5.04, 6.8, 12.49], [1.94, 12.0, 8.11], [2.47, 13.05, 1.16], [6.25, 2.63, 6.22], [4.98, 9.17, 9.73], [8.75, 1.16, 8.34], [3.27, 13.62, 4.86], [10.07, 11.8, 5.37], [6.25, 4.55, 5.46], [5.49, 0.23, 13.41], [4.64, 10.45, 12.96], [13.9, 8.87, 12.98], [1.3, 9.79, 5.67], [0.09, 10.75, 1.89], [11.27, 2.73, 4.16], [13.36, 9.84, 4.95], [2.74, 7.44, 0.72], [0.66, 1.78, 3.01], [10.22, 2.05, 2.53], [1.26, 7.23, 10.62], [6.3, 3.54, 9.86], [1.19, 3.61, 9.79], [0.34, 6.52, 7.64], [4.17, 7.68, 5.55], [4.48, 2.13, 2.2], [4.82, 0.37, 8.63], [7.3, 9.7, 4.94], [10.23, 13.87, 5.68], [9.51, 3.25, 11.18], [13.31, 11.81, 10.59], [11.88, 12.44, 13.95], [2.16, 1.91, 13.25], [10.45, 13.03, 12.55], [2.4, 5.01, 3.06], [12.1, 3.1, 8.3], [8.42, 9.17, 8.45], [7.67, 8.72, 11.83], [8.01, 11.61, 0.09], [13.18, 7.07, 1.87], [7.26, 5.81, 6.76], [4.01, 9.98, 3.08], [11.02, 5.81, 5.76], [1.55, 13.79, 5.72]], "Sb": [[12.82, 4.14, 10.4], [2.45, 0.16, 9.25], [7.73, 1.64, 10.52], [12.45, 10.93, 8.45], [3.51, 5.04, 0.88], [2.4, 8.29, 3.93], [13.32, 3.87, 3.2], [10.73, 2.31, 13.11], [11.13, 0.93, 9.02], [1.65, 10.9, 10.29], [4.68, 2.79, 8.14], [2.75, 2.71, 3.96], [2.44, 7.65, 8.49], [12.4, 9.12, 0.92], [9.28, 10.47, 10.4], [7.18, 11.62, 6.48], [9.38, 4.53, 7.11], [2.44, 5.16, 11.23], [5.55, 12.03, 0.66], [9.99, 12.32, 2.97], [6.23, 7.1, 10.25], [0.88, 13.76, 13.31]]}}, "density": {"method": "The volume that VASP's r²SCAN+rVV10 gave after the learned potential's quench.", "known_error": "It was about 4% under the measured density in 32 chalcogenide glasses and films.", "g_per_cm3": 3.36}, "thermal_conductivity": {"method": "Calculated by the harmonic theory of Allen and Feldman, in r²SCAN+rVV10 without spin, by our plane-wave PAW DFT code. That relaxed the cell's atoms again at its volume, to 0.003 eV/Å, and found its force constants by perturbation theory, at 300 eV and Γ. They were interpolated to 4×4×4 wavevectors, with the long-ranged forces of the Born charges. A mode's diffusivity sums its couplings to the others by the heat flux, and we gave that sum's delta function a Gaussian's standard deviation of 0.53 meV, which is four spacings of the lower half of the modes. The modes have Bose–Einstein statistics, and the structure is frozen at every temperature. Anharmonicity, the long free paths of sound waves, any electrons' heat and a film's interfaces are left out.", "known_error": "It usually reads low, and it failed its check on changes. For about 35 chalcogenide glasses and films at room temperature, it gave a median of about 0.75 of the measured value, and 0.6 to 1.15 for eight in ten. Most bulk selenides read about 0.7, as did Ge₂Sb₂Te₅, the best-measured film, while one laboratory's films and two Te-rich glasses mostly read high. It followed the changes among bulk Ge–Ga–Se glasses, but among like tellurides it did worse than assuming none. Other temperatures are unchecked, and many such glasses soften or crystallise below 600 K.", "at_300_k_w_per_m_k": 0.172, "along_x_y_and_z_at_300_k_w_per_m_k": [0.197, 0.171, 0.149], "by_temperature_w_per_m_k": {"100 K": 0.144, "150 K": 0.159, "200 K": 0.166, "250 K": 0.17, "300 K": 0.172, "400 K": 0.175, "500 K": 0.176, "600 K": 0.177}}, "dielectric_response": {"method": "Perturbation theory in r²SCAN+rVV10 by our DFT code, on one shifted k-point, with the ions' part from the harmonic modes at Γ. One soft mode can dominate that part in a cell.", "known_error": "These weren't checked against measurements, and defect levels in a quenched cell's gap can inflate them. In 99 chalcogenide cells the electronic constant was a median 6% above that of a method in VASP, and the static one 9%.", "electronic_dielectric_constant": 6.72, "static_dielectric_constant": 13.3, "mean_born_charges_e": {"Ge": 2.73, "S": -1.22, "Sb": 2.9}}, "run_times": ["r²SCAN+rVV10 relaxation, perturbation theory with a field and Allen–Feldman sums in our DFT code (100 atoms): 557 s on 16 vCPUs (AMD EPYC)."]}